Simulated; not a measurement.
{"formula": "Rb2Si2S5", "space_group": "C2/c", "property": "infrared spectrum", "method": {"name": "r²SCAN+rVV10, from the harmonic vibrations at Γ and the Born charges, with the response to a field in r²SCAN", "program": "dft", "known_error": "In our tests of r²SCAN on 200 measured infrared and Raman lines of 41 crystals, half of the frequencies were within 1.6% and nine in ten within 7%, soft ones worst, but no intensity was compared with a measurement."}, "notes": ["By symmetry, the optical modes are 26Ag + 28Bg, seen in Raman spectra alone; and 25Au + 26Bu, seen in infrared spectra alone.", "Only a few kinds of bond are examined in naming a mode's motion, so it may also stretch others.", "The lines are at their harmonic, transverse frequencies. Stability away from Γ wasn't calculated. Intensities are areas, averaged over directions and for a mole of the formula as it's written. A relative one has the largest as 100, and is null where symmetry forbids the line. Brackets give the direction of the field that is absorbed. Only the main shares of the kinetic energy are given.", "The remaining notes are on the crystal's structure and ground state.", "The gap in r²SCAN+rVV10 is typically 20 to 30% too narrow, by our tests."], "caution": "Some of these results are doubtful; see the notes after them.", "values": {"infrared_active_lines": 51, "strongest_line_cm-1": 525, "its_intensity_km_per_mol": 382, "total_intensity_km_per_mol": 2293, "highest_polar_longitudinal_frequency_cm-1": 643, "lines": [{"frequency_cm-1": 34, "symmetry": "Bu (⊥ b)", "relative_intensity": 0, "raman_active": false, "kinetic_energy": "Rb 64%, S 32%"}, {"frequency_cm-1": 40, "symmetry": "Bg", "relative_intensity": null, "raman_active": true, "kinetic_energy": "Rb 53%, S 34%"}, {"frequency_cm-1": 41, "symmetry": "Au (∥ b)", "relative_intensity": 0, "raman_active": false, "kinetic_energy": "Rb 63%, S 32%"}, {"frequency_cm-1": 42, "symmetry": "Bu (⊥ b)", "relative_intensity": 1, "raman_active": false, "kinetic_energy": "Rb 62%, S 32%"}, {"frequency_cm-1": 43, "symmetry": "Bg", "relative_intensity": null, "raman_active": true, "kinetic_energy": "Rb 62%, S 29%"}, {"frequency_cm-1": 44, "symmetry": "Bg", "relative_intensity": null, "raman_active": true, "kinetic_energy": "Rb 62%, S 31%"}, {"frequency_cm-1": 45, "symmetry": "Ag", "relative_intensity": null, "raman_active": true, "kinetic_energy": "Rb 61%, S 29%"}, {"frequency_cm-1": 53, "symmetry": "Ag", "relative_intensity": null, "raman_active": true, "kinetic_energy": "Rb 89%"}, {"frequency_cm-1": 53, "symmetry": "Au (∥ b)", "relative_intensity": 0, "raman_active": false, "kinetic_energy": "Rb 92%"}, {"frequency_cm-1": 58, "symmetry": "Bg", "relative_intensity": null, "raman_active": true, "kinetic_energy": "Rb 89%"}, {"frequency_cm-1": 58, "symmetry": "Ag", "relative_intensity": null, "raman_active": true, "kinetic_energy": "Rb 93%"}, {"frequency_cm-1": 58, "symmetry": "Bu (⊥ b)", "relative_intensity": 2, "raman_active": false, "kinetic_energy": "Rb 84%"}, {"frequency_cm-1": 61, "symmetry": "Au (∥ b)", "relative_intensity": 3, "raman_active": false, "kinetic_energy": "Rb 91%"}, {"frequency_cm-1": 67, "symmetry": "Ag", "relative_intensity": null, "raman_active": true, "kinetic_energy": "Rb 80%, S 16%"}, {"frequency_cm-1": 68, "symmetry": "Bg", "relative_intensity": null, "raman_active": true, "kinetic_energy": "S 51%, Rb 37%"}, {"frequency_cm-1": 71, "symmetry": "Au (∥ b)", "relative_intensity": 0, "raman_active": false, "kinetic_energy": "Rb 97%"}, {"frequency_cm-1": 73, "symmetry": "Ag", "relative_intensity": null, "raman_active": true, "kinetic_energy": "Rb 55%, S 36%"}, {"frequency_cm-1": 74, "symmetry": "Bg", "relative_intensity": null, "raman_active": true, "kinetic_energy": "Rb 57%, S 32%"}, {"frequency_cm-1": 75, "symmetry": "Bu (⊥ b)", "relative_intensity": 4, "raman_active": false, "kinetic_energy": "S 49%, Rb 44%"}, {"frequency_cm-1": 76, "symmetry": "Ag", "relative_intensity": null, "raman_active": true, "kinetic_energy": "Rb 80%, S 15%"}, {"frequency_cm-1": 76, "symmetry": "Bu (⊥ b)", "relative_intensity": 5, "raman_active": false, "kinetic_energy": "Rb 90%"}, {"frequency_cm-1": 77, "symmetry": "Bg", "relative_intensity": null, "raman_active": true, "kinetic_energy": "Rb 61%, S 32%"}, {"frequency_cm-1": 79, "symmetry": "Ag", "relative_intensity": null, "raman_active": true, "kinetic_energy": "Rb 70%, S 23%"}, {"frequency_cm-1": 82, "symmetry": "Bg", "relative_intensity": null, "raman_active": true, "kinetic_energy": "Rb 63%, S 32%"}, {"frequency_cm-1": 86, "symmetry": "Au (∥ b)", "relative_intensity": 9, "raman_active": false, "kinetic_energy": "Rb 45%, S 44%"}, {"frequency_cm-1": 86, "symmetry": "Bu (⊥ b)", "relative_intensity": 8, "raman_active": false, "kinetic_energy": "S 54%, Rb 35%"}, {"frequency_cm-1": 89, "symmetry": "Au (∥ b)", "relative_intensity": 0, "raman_active": false, "kinetic_energy": "Rb 87%"}, {"frequency_cm-1": 89, "symmetry": "Bg", "relative_intensity": null, "raman_active": true, "kinetic_energy": "S 53%, Rb 37%"}, {"frequency_cm-1": 89, "symmetry": "Ag", "relative_intensity": null, "raman_active": true, "kinetic_energy": "S 60%, Rb 31%"}, {"frequency_cm-1": 96, "symmetry": "Bu (⊥ b)", "relative_intensity": 5, "raman_active": false, "kinetic_energy": "Rb 63%, S 26%"}, {"frequency_cm-1": 99, "symmetry": "Au (∥ b)", "relative_intensity": 2, "raman_active": false, "kinetic_energy": "Rb 50%, S 41%"}, {"frequency_cm-1": 100, "symmetry": "Bg", "relative_intensity": null, "raman_active": true, "kinetic_energy": "Rb 46%, S 45%"}, {"frequency_cm-1": 102, "symmetry": "Bu (⊥ b)", "relative_intensity": 6, "raman_active": false, "kinetic_energy": "S 51%, Rb 38%"}, {"frequency_cm-1": 116, "symmetry": "Bg", "relative_intensity": null, "raman_active": true, "kinetic_energy": "S 90%", "motion": "bends Si₄S₁₀ groups"}, {"frequency_cm-1": 120, "symmetry": "Bu (⊥ b)", "relative_intensity": 0, "raman_active": false, "kinetic_energy": "S 87%", "motion": "bends Si₄S₁₀ groups"}, {"frequency_cm-1": 126, "symmetry": "Au (∥ b)", "relative_intensity": 0, "raman_active": false, "kinetic_energy": "S 91%", "motion": "bends Si₄S₁₀ groups"}, {"frequency_cm-1": 130, "symmetry": "Ag", "relative_intensity": null, "raman_active": true, "kinetic_energy": "S 90%", "motion": "bends Si₄S₁₀ groups"}, {"frequency_cm-1": 132, "symmetry": "Bu (⊥ b)", "relative_intensity": 0, "raman_active": false, "kinetic_energy": "S 93%", "motion": "bends Si₄S₁₀ groups"}, {"frequency_cm-1": 132, "symmetry": "Bg", "relative_intensity": null, "raman_active": true, "kinetic_energy": "S 93%", "motion": "bends Si₄S₁₀ groups"}, {"frequency_cm-1": 140, "symmetry": "Au (∥ b)", "relative_intensity": 1, "raman_active": false, "kinetic_energy": "S 89%", "motion": "bends Si₄S₁₀ groups"}, {"frequency_cm-1": 143, "symmetry": "Ag", "relative_intensity": null, "raman_active": true, "kinetic_energy": "S 87%", "motion": "bends Si₄S₁₀ groups"}, {"frequency_cm-1": 148, "symmetry": "Bu (⊥ b)", "relative_intensity": 6, "raman_active": false, "kinetic_energy": "S 94%", "motion": "bends Si₄S₁₀ groups"}, {"frequency_cm-1": 150, "symmetry": "Bg", "relative_intensity": null, "raman_active": true, "kinetic_energy": "S 92%", "motion": "bends Si₄S₁₀ groups"}, {"frequency_cm-1": 150, "symmetry": "Au (∥ b)", "relative_intensity": 4, "raman_active": false, "kinetic_energy": "S 93%", "motion": "bends Si₄S₁₀ groups"}, {"frequency_cm-1": 150, "symmetry": "Ag", "relative_intensity": null, "raman_active": true, "kinetic_energy": "S 89%", "motion": "bends Si₄S₁₀ groups"}, {"frequency_cm-1": 155, "symmetry": "Au (∥ b)", "relative_intensity": 0, "raman_active": false, "kinetic_energy": "S 76%, Si 23%", "motion": "bends Si₄S₁₀ groups"}, {"frequency_cm-1": 155, "symmetry": "Bu (⊥ b)", "relative_intensity": 5, "raman_active": false, "kinetic_energy": "S 91%", "motion": "bends Si₄S₁₀ groups"}, {"frequency_cm-1": 157, "symmetry": "Bg", "relative_intensity": null, "raman_active": true, "kinetic_energy": "S 90%", "motion": "bends Si₄S₁₀ groups"}, {"frequency_cm-1": 161, "symmetry": "Ag", "relative_intensity": null, "raman_active": true, "kinetic_energy": "S 73%", "motion": "bends Si₄S₁₀ groups"}, {"frequency_cm-1": 166, "symmetry": "Ag", "relative_intensity": null, "raman_active": true, "kinetic_energy": "S 80%, Si 19%", "motion": "bends Si₄S₁₀ groups"}, {"frequency_cm-1": 166, "symmetry": "Au (∥ b)", "relative_intensity": 0, "raman_active": false, "kinetic_energy": "S 80%, Si 20%", "motion": "bends Si₄S₁₀ groups"}, {"frequency_cm-1": 166, "symmetry": "Ag", "relative_intensity": null, "raman_active": true, "kinetic_energy": "S 85%", "motion": "bends Si₄S₁₀ groups"}, {"frequency_cm-1": 175, "symmetry": "Au (∥ b)", "relative_intensity": 0, "raman_active": false, "kinetic_energy": "S 85%", "motion": "bends Si₄S₁₀ groups"}, {"frequency_cm-1": 190, "symmetry": "Bu (⊥ b)", "relative_intensity": 2, "raman_active": false, "kinetic_energy": "S 77%, Si 21%", "motion": "bends Si₄S₁₀ groups"}, {"frequency_cm-1": 190, "symmetry": "Bg", "relative_intensity": null, "raman_active": true, "kinetic_energy": "S 76%, Si 22%", "motion": "bends Si₄S₁₀ groups"}, {"frequency_cm-1": 191, "symmetry": "Au (∥ b)", "relative_intensity": 0, "raman_active": false, "kinetic_energy": "S 76%, Si 23%", "motion": "bends Si₄S₁₀ groups"}, {"frequency_cm-1": 191, "symmetry": "Bu (⊥ b)", "relative_intensity": 1, "raman_active": false, "kinetic_energy": "S 78%, Si 21%", "motion": "bends Si₄S₁₀ groups"}, {"frequency_cm-1": 192, "symmetry": "Ag", "relative_intensity": null, "raman_active": true, "kinetic_energy": "S 75%, Si 23%", "motion": "bends Si₄S₁₀ groups"}, {"frequency_cm-1": 192, "symmetry": "Bg", "relative_intensity": null, "raman_active": true, "kinetic_energy": "S 78%, Si 19%", "motion": "bends Si₄S₁₀ groups"}, {"frequency_cm-1": 208, "symmetry": "Bu (⊥ b)", "relative_intensity": 0, "raman_active": false, "kinetic_energy": "S 65%, Si 35%", "motion": "bends Si₄S₁₀ groups"}, {"frequency_cm-1": 208, "symmetry": "Bg", "relative_intensity": null, "raman_active": true, "kinetic_energy": "S 65%, Si 35%", "motion": "bends Si₄S₁₀ groups"}, {"frequency_cm-1": 211, "symmetry": "Au (∥ b)", "relative_intensity": 0, "raman_active": false, "kinetic_energy": "S 64%, Si 36%", "motion": "bends Si₄S₁₀ groups"}, {"frequency_cm-1": 212, "symmetry": "Ag", "relative_intensity": null, "raman_active": true, "kinetic_energy": "S 64%, Si 35%", "motion": "bends Si₄S₁₀ groups"}, {"frequency_cm-1": 212, "symmetry": "Bu (⊥ b)", "relative_intensity": 0, "raman_active": false, "kinetic_energy": "S 63%, Si 36%", "motion": "bends Si₄S₁₀ groups"}, {"frequency_cm-1": 213, "symmetry": "Bg", "relative_intensity": null, "raman_active": true, "kinetic_energy": "S 64%, Si 36%", "motion": "bends Si₄S₁₀ groups"}, {"frequency_cm-1": 248, "symmetry": "Bg", "relative_intensity": null, "raman_active": true, "kinetic_energy": "S 75%, Si 25%", "motion": "bends Si₄S₁₀ groups"}, {"frequency_cm-1": 249, "symmetry": "Bu (⊥ b)", "relative_intensity": 3, "raman_active": false, "kinetic_energy": "S 76%, Si 23%", "motion": "bends Si₄S₁₀ groups"}, {"frequency_cm-1": 249, "symmetry": "Au (∥ b)", "relative_intensity": 3, "raman_active": false, "kinetic_energy": "S 80%, Si 19%", "motion": "bends Si₄S₁₀ groups"}, {"frequency_cm-1": 249, "symmetry": "Ag", "relative_intensity": null, "raman_active": true, "kinetic_energy": "S 81%, Si 19%", "motion": "bends Si₄S₁₀ groups"}, {"frequency_cm-1": 253, "symmetry": "Bu (⊥ b)", "relative_intensity": 3, "raman_active": false, "kinetic_energy": "S 80%, Si 20%", "motion": "bends Si₄S₁₀ groups"}, {"frequency_cm-1": 253, "symmetry": "Bg", "relative_intensity": null, "raman_active": true, "kinetic_energy": "S 82%, Si 18%", "motion": "bends Si₄S₁₀ groups"}, {"frequency_cm-1": 265, "symmetry": "Ag", "relative_intensity": null, "raman_active": true, "kinetic_energy": "S 65%, Si 34%", "motion": "bends Si₄S₁₀ groups"}, {"frequency_cm-1": 266, "symmetry": "Au (∥ b)", "relative_intensity": 0, "raman_active": false, "kinetic_energy": "S 65%, Si 34%", "motion": "bends Si₄S₁₀ groups"}, {"frequency_cm-1": 366, "symmetry": "Ag", "relative_intensity": null, "raman_active": true, "kinetic_energy": "S 99%", "motion": "stretches Si–S symmetrically"}, {"frequency_cm-1": 367, "symmetry": "Au (∥ b)", "relative_intensity": 0, "raman_active": false, "kinetic_energy": "S 99%", "motion": "stretches Si–S symmetrically"}, {"frequency_cm-1": 380, "symmetry": "Bu (⊥ b)", "relative_intensity": 1, "raman_active": false, "kinetic_energy": "S 94%", "motion": "stretches Si–S"}, {"frequency_cm-1": 381, "symmetry": "Bg", "relative_intensity": null, "raman_active": true, "kinetic_energy": "S 94%", "motion": "stretches Si–S"}, {"frequency_cm-1": 387, "symmetry": "Ag", "relative_intensity": null, "raman_active": true, "kinetic_energy": "S 94%", "motion": "stretches Si–S"}, {"frequency_cm-1": 387, "symmetry": "Au (∥ b)", "relative_intensity": 1, "raman_active": false, "kinetic_energy": "S 94%", "motion": "stretches Si–S"}, {"frequency_cm-1": 389, "symmetry": "Bg", "relative_intensity": null, "raman_active": true, "kinetic_energy": "S 94%", "motion": "stretches Si–S"}, {"frequency_cm-1": 390, "symmetry": "Bu (⊥ b)", "relative_intensity": 0, "raman_active": false, "kinetic_energy": "S 94%", "motion": "stretches Si–S"}, {"frequency_cm-1": 450, "symmetry": "Bu (⊥ b)", "relative_intensity": 2, "raman_active": false, "kinetic_energy": "S 52%, Si 48%", "motion": "stretches Si–S antisymmetrically"}, {"frequency_cm-1": 451, "symmetry": "Bg", "relative_intensity": null, "raman_active": true, "kinetic_energy": "S 52%, Si 48%", "motion": "stretches Si–S antisymmetrically"}, {"frequency_cm-1": 455, "symmetry": "Au (∥ b)", "relative_intensity": 0, "raman_active": false, "kinetic_energy": "S 53%, Si 47%", "motion": "stretches Si–S antisymmetrically"}, {"frequency_cm-1": 455, "symmetry": "Ag", "relative_intensity": null, "raman_active": true, "kinetic_energy": "S 53%, Si 47%", "motion": "stretches Si–S antisymmetrically"}, {"frequency_cm-1": 456, "symmetry": "Bu (⊥ b)", "relative_intensity": 0, "raman_active": false, "kinetic_energy": "S 54%, Si 46%", "motion": "stretches Si–S antisymmetrically"}, {"frequency_cm-1": 456, "symmetry": "Bg", "relative_intensity": null, "raman_active": true, "kinetic_energy": "S 54%, Si 46%", "motion": "stretches Si–S antisymmetrically"}, {"frequency_cm-1": 508, "symmetry": "Bg", "relative_intensity": null, "raman_active": true, "kinetic_energy": "Si 63%, S 37%", "motion": "stretches Si–S"}, {"frequency_cm-1": 508, "symmetry": "Bu (⊥ b)", "relative_intensity": 98, "raman_active": false, "kinetic_energy": "Si 64%, S 36%", "motion": "stretches Si–S"}, {"frequency_cm-1": 515, "symmetry": "Au (∥ b)", "relative_intensity": 85, "raman_active": false, "kinetic_energy": "Si 64%, S 36%", "motion": "stretches Si–S"}, {"frequency_cm-1": 520, "symmetry": "Ag", "relative_intensity": null, "raman_active": true, "kinetic_energy": "Si 65%, S 35%", "motion": "stretches Si–S"}, {"frequency_cm-1": 525, "symmetry": "Bu (⊥ b)", "relative_intensity": 100, "raman_active": false, "kinetic_energy": "Si 62%, S 38%", "motion": "stretches Si–S"}, {"frequency_cm-1": 526, "symmetry": "Ag", "relative_intensity": null, "raman_active": true, "kinetic_energy": "Si 69%, S 31%", "motion": "stretches Si–S"}, {"frequency_cm-1": 528, "symmetry": "Au (∥ b)", "relative_intensity": 0, "raman_active": false, "kinetic_energy": "Si 71%, S 29%", "motion": "stretches Si–S"}, {"frequency_cm-1": 534, "symmetry": "Bg", "relative_intensity": null, "raman_active": true, "kinetic_energy": "Si 63%, S 37%", "motion": "stretches Si–S"}, {"frequency_cm-1": 536, "symmetry": "Au (∥ b)", "relative_intensity": 23, "raman_active": false, "kinetic_energy": "Si 70%, S 30%", "motion": "stretches Si–S"}, {"frequency_cm-1": 537, "symmetry": "Ag", "relative_intensity": null, "raman_active": true, "kinetic_energy": "Si 70%, S 30%", "motion": "stretches Si–S"}, {"frequency_cm-1": 608, "symmetry": "Bg", "relative_intensity": null, "raman_active": true, "kinetic_energy": "Si 61%, S 39%", "motion": "stretches Si–S"}, {"frequency_cm-1": 609, "symmetry": "Ag", "relative_intensity": null, "raman_active": true, "kinetic_energy": "Si 61%, S 39%", "motion": "stretches Si–S"}, {"frequency_cm-1": 610, "symmetry": "Bu (⊥ b)", "relative_intensity": 65, "raman_active": false, "kinetic_energy": "Si 61%, S 39%", "motion": "stretches Si–S"}, {"frequency_cm-1": 612, "symmetry": "Bg", "relative_intensity": null, "raman_active": true, "kinetic_energy": "Si 60%, S 40%", "motion": "stretches Si–S"}, {"frequency_cm-1": 612, "symmetry": "Au (∥ b)", "relative_intensity": 67, "raman_active": false, "kinetic_energy": "Si 61%, S 39%", "motion": "stretches Si–S"}, {"frequency_cm-1": 623, "symmetry": "Bu (⊥ b)", "relative_intensity": 78, "raman_active": false, "kinetic_energy": "Si 60%, S 39%", "motion": "stretches Si–S"}, {"frequency_cm-1": 636, "symmetry": "Ag", "relative_intensity": null, "raman_active": true, "kinetic_energy": "Si 64%, S 36%", "motion": "stretches Si–S"}, {"frequency_cm-1": 643, "symmetry": "Au (∥ b)", "relative_intensity": 0, "raman_active": false, "kinetic_energy": "Si 65%, S 35%", "motion": "stretches Si–S"}]}, "structure": {"cell": {"a": 15.058, "b": 15.126, "c": 9.01, "beta": 106.72}, "sites": [["Rb", "8f", 0.1345, 0.071, 0.1381], ["Rb", "8f", 0.1547, 0.3635, 0.3743], ["Si", "8f", 0.0646, 0.2054, 0.6181], ["Si", "8f", 0.1057, 0.3718, 0.9005], ["S", "4e", 0, 0.5464, 0.25], ["S", "4e", 0, 0.8797, 0.25], ["S", "8f", 0.0423, 0.2856, 0.0324], ["S", "8f", 0.117, 0.1298, 0.4764], ["S", "8f", 0.1699, 0.2876, 0.7649], ["S", "8f", 0.2046, 0.4454, 0.0505]], "relaxed_in": "r²SCAN+rVV10", "starting_structure": "a calculated one from the Materials Cloud three-dimensional crystals database, as copied in the data set Massive Atomic Diversity"}, "ground_state": {"method": "r²SCAN+rVV10", "program": "dft", "energy_above_hull_meV_per_atom": 0, "magnetic_order": "none"}, "notes_on_the_results": {"notes": ["The second strongest line, at 508 cm⁻¹, is 98% as strong as the strongest, so a small error could make them change places.", "The Born charges, as means over directions and each element's atoms, are 1.29 for Rb, 2.27 for Si and −1.42 for S. A line's dipole needn't follow from the mean Born charges, since their principal values run from 1.03 to 1.55 for Rb and from −2.71 to −0.66 for S."]}, "run_times": {"this_property": ["r²SCAN+rVV10 finite-difference Γ-point phonons with their ground state (36 atoms, 12 k-points): 16 min on 16 vCPUs (Intel Xeon).", "r²SCAN DFPT permittivity and Born charges with their ground state (36 atoms, 12 k-points, further k-points of its own for the field's response): 79 s on 16 vCPUs (Intel Xeon).", "Together these used 4.5 vCPU-hours."]}}